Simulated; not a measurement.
{"property": "binding energies and charge levels of a defect pair", "host": "bulk 2H-WS₂", "formula": "WS2", "space_group": "P6_3/mmc", "defect": "C on a site of S next to Nb on a site of W", "symbol": "C_S–Nb_W", "method": "The defects' values and the gaps are calculated by DFT, and not measured. The main ones are the hybrid HSE06's, with r²SCAN's beside them where those were obtained. The program is the DFT code, a plane-wave PAW code, at 420 eV, with one mean-value k-point in each supercell. In every functional the cell is held at the measured lattice, and the host's sites and the distances between them are r²SCAN's. At each charge r²SCAN relaxed many starts in the small cell (sites, bonds made or broken, spins and random moves), and the best of those in the main cell. HSE06 then relaxed the best few at the charges that might be stable, with further starts where a carrier might settle on one atom. Charged cells have Kumagai and Oba's correction (Phys. Rev. B 89, 195205), by our own code, with the static permittivity. Band edges are the perfect crystal's in the same functional, a hybrid's from a coarse mesh plus r²SCAN's change to a fine one, and they aren't shifted to the measured gap. As a check of the size, r²SCAN's lowest structures were relaxed again in the large cell. There is no spin–orbit coupling, dispersion term or vibrational energy. Each run's spin is collinear and fixed. Open shells with no net spin were tried only on dangling bonds in a covalent crystal, or where some moments had turned over by themselves. Holes on separate anions were mostly tried only with parallel spins, so their net spin is undecided.", "known_error": "Against 60 measured levels of pairs, most of them in Si and none a deep one in an oxide, this method's HSE06 missed by 0.09 eV on average and by at most 0.42, so close levels or spins may be in the wrong order, and 14 of the 60 came out metastable or at or beyond a band's edge. Against 18 measured binding energies HSE06 missed by 0.21 eV on average and by at most 0.74, nearly always binding too strongly. Other functionals' values weren't checked against measurements. Levels in wide-gap oxides and nitrides are probably less sure, since they move with the share of exact exchange. The large cell moved about 95% of r²SCAN's levels and bindings by 0.09 eV or less, though it tends to move a layered host's further. Searching 61 defects again, with three times the random moves, found a lower state in HSE06 for 5 of them, by 0.2 to 0.5 eV, and at 7 of 183 stable charges.", "definitions": "The two parts are nearest neighbours of their kinds of site, and an interstitial lies beside its partner or on an atom beside it. A binding energy is the separate parts' energy less the pair's, so it's positive where they attract. At a fixed charge the parts share it in the cheapest way that their counted states allow, which may leave a hole (h⁺) or an electron (e⁻) to the crystal. At a given Fermi level each has its own stable charge, and electrons come and go at that level. A neutral defect is the lowest of its neutral state and its charged ones with their carriers given to the crystal, at the band's edge or self-trapped. Each charge has the lowest sites, shape and spin that were found for it, so a level may join states on unlike sites. Levels are thermodynamic. Stable charges, structures and unlabelled values are HSE06's. A level at or just beyond an edge is of a localised state, and may lie inside the real gap, above all where HSE06's is too narrow. Another functional's values are for the same charges, from its own valence band, and may lie outside its own gap. They're left out where no such state was obtained in it, or its lowest isn't counted. A state isn't counted if a carrier has over 30% of its weight spread on the far half of the atoms, so shallow, hydrogen-like levels are missing, and such a donor or acceptor shows as charged across the gap. Nor is one in which the host breaks down at an extreme charge, by joining its anions with more holes than the parts bring or by further atoms leaving their sites, though most that have a milder charge's shape do count, as do most pairs with v_O at +2. Such states weren't searched in full. A state's energy is its cell's less the perfect cell's, with its electrons exchanged at the valence band's top and no reservoir for its atoms. Its nearest atoms are in Å from its middle. An atom's moment is the spin in its share of the cell, which can be a neighbour's dangling bond's. A small v is a vacancy.", "notes_with_values_in_HSE06_unless_they_name_another_method": ["Some of these results are doubtful; see the notes after them."], "band_gap_eV": {"HSE06": 1.51, "r2SCAN": 1.09}, "binding_energies": {"at_fixed_charge": [{"reaction": "C_S(0) + Nb_W(-1) → C_S–Nb_W(-1)", "binding_eV": {"HSE06": -0.23, "r2SCAN": -0.24, "r2SCAN_in_the_large_cell": -0.22}}, {"reaction": "C_S(-1) + Nb_W(-1) → C_S–Nb_W(-2)", "binding_eV": {"HSE06": -0.82, "r2SCAN": -0.78, "r2SCAN_in_the_large_cell": -0.71}}], "by_fermi_level_in_HSE06": [{"fermi_level": "the valence band's top", "reaction": "C_S(0) + Nb_W(-1) → C_S–Nb_W(-1)", "binding_eV": {"HSE06": -0.23}}, {"fermi_level": "mid-gap", "reaction": "C_S(-1) + Nb_W(-1) → C_S–Nb_W(-1) + e⁻", "binding_eV": {"HSE06": -0.45}}, {"fermi_level": "the conduction band's bottom", "reaction": "C_S(-2) + Nb_W(-1) → C_S–Nb_W(-2) + e⁻", "binding_eV": {"HSE06": -0.9}}], "between_neutral_defects_in_HSE06": {"binding_eV": {"HSE06": -0.23}, "with_their_carriers_in_the_crystal": ["C_S–Nb_W(-1)", "Nb_W(-1)"]}}, "stable_charges_in_HSE06": [-1, -2], "charge_transition_levels": [{"transition": "(-1/-2)", "above_valence_band_eV": {"HSE06": 1.12, "r2SCAN": 0.89, "r2SCAN_in_the_large_cell": 0.82}, "below_conduction_band_in_HSE06_eV": 0.39}], "parts_alone": {"C_S": {"stable_charges_in_HSE06": [0, -1, -2], "charge_transition_levels": [{"transition": "(0/-1)", "above_valence_band_eV": {"HSE06": 0.53, "r2SCAN": 0.34, "r2SCAN_in_the_large_cell": 0.33}, "below_conduction_band_in_HSE06_eV": 0.98}, {"transition": "(-1/-2)", "above_valence_band_eV": {"HSE06": 1.42, "r2SCAN": 1.13, "r2SCAN_in_the_large_cell": 1.1}, "below_conduction_band_in_HSE06_eV": 0.08}]}, "Nb_W": {"stable_charges_in_HSE06": [-1], "charge_transition_levels": []}}, "states": [{"method": "HSE06", "charge": -1, "stable_for_fermi_levels_eV": [0.0, 1.12], "net_spin_μB": 0, "structure": "One Nb lies on a 6-fold site of W, with 1 C at 2.06 Å, 5 S at 2.44 to 2.48 Å and 2 W at 3.13 Å. One C lies 0.66 Å from a 3-fold site of S, with 2 W at 2.01 Å, 1 Nb at 2.06 Å and 1 S at 2.59 Å. Those two atoms are 2.06 Å apart.", "energy_eV": {"HSE06": 6486.334}, "of_which_Kumagai_Oba_correction_eV": 0.235, "nearest_atoms": ["Nb -0.79 -0.46 -0.47", "C 0.79 0.46 0.47", "W 0.79 2.24 -0.48", "W 2.33 -0.44 -0.48", "S -0.80 -2.32 1.12", "S -2.40 0.47 1.12", "S -2.44 0.47 -2.01", "S -0.81 -2.35 -2.01", "S 0.80 0.46 -2.12", "S 3.90 0.46 1.10", "S 2.34 3.15 1.10", "S -0.80 3.13 1.09", "S 2.31 -2.26 1.09", "W -2.42 2.27 -0.44", "W 0.76 -3.23 -0.44", "W -2.38 -3.22 -0.44", "W -3.98 -0.46 -0.43"], "next_state_found": {"method": "HSE06", "higher_by_eV": {"HSE06": 0.67}, "net_spin_μB": 2, "structure": "One Nb lies on a 6-fold site of W, with 1 C at 2.19 Å, 5 S at 2.43 to 2.46 Å and 2 W at 3.10 to 3.11 Å. One C lies 0.56 Å from a 3-fold site of S, with 2 W at 2.01 Å and 1 Nb at 2.19 Å. Those two atoms are 2.19 Å apart. Its largest moments, in μB, are 0.74 on C, 0.26 on Nb, 0.12 on W and 0.10 on W."}}, {"method": "HSE06", "charge": -2, "stable_for_fermi_levels_eV": [1.12, 1.51], "net_spin_μB": 1, "structure": "One Nb lies on a 6-fold site of W, with 1 C at 2.09 Å, 5 S at 2.44 to 2.46 Å and 2 W at 3.08 Å. One C lies 0.55 Å from a 3-fold site of S, with 2 W at 2.04 Å and 1 Nb at 2.09 Å. Those two atoms are 2.09 Å apart. Its largest moments, in μB, are 0.55 on C.", "energy_eV": {"HSE06": 6487.452}, "of_which_Kumagai_Oba_correction_eV": 0.771, "nearest_atoms": ["Nb -0.79 -0.45 -0.52", "C 0.79 0.45 0.52", "W 0.77 2.20 -0.52", "W 2.29 -0.44 -0.52", "S -0.83 -2.35 -2.07", "S -0.82 -2.31 1.07", "S -2.45 0.45 -2.07", "S -2.41 0.45 1.07", "S 0.78 0.45 -2.18", "S 3.87 0.44 1.05", "S 2.31 3.13 1.05", "S 2.30 -2.26 1.04", "S -0.81 3.12 1.04", "W -2.42 2.25 -0.49", "W 0.74 -3.22 -0.49", "W -2.41 -3.22 -0.49", "W -3.99 -0.47 -0.49"]}, {"method": "HSE06", "charge": -3, "stable_for_fermi_levels_eV": null, "net_spin_μB": 0, "structure": "One Nb lies on a 6-fold site of W, with 1 C at 2.09 Å, 5 S at 2.45 to 2.46 Å and 4 W at 3.00 to 3.16 Å. One C lies 0.50 Å from a 3-fold site of S, with 2 W at 2.00 Å and 1 Nb at 2.09 Å. Those two atoms are 2.09 Å apart.", "energy_eV": {"HSE06": 6489.399}, "of_which_Kumagai_Oba_correction_eV": 1.581}], "search": {"charges_tried": [-5, -4, -3, -2, -1, 0, 1], "r2SCAN_relaxations_in_the_small_cell": 275, "r2SCAN_relaxations_in_the_main_cell": 19, "HSE06_relaxations": 7}, "host_crystal": {"lattice": "measured (Schutte et al., Journal of Solid State Chemistry, 1987, doi:10.1016/0022-4596(87)90057-0), with the atoms relaxed in r²SCAN", "primitive_cell_Å": ["3.1530 0.0000 0.0000", "-1.5765 2.7306 0.0000", "0.0000 0.0000 12.3230"], "atoms_Å": ["W 0.0000 1.8204 3.0808", "W 1.5765 0.9102 9.2423", "S 0.0000 1.8204 7.6779", "S 1.5765 0.9102 4.6451", "S 1.5765 0.9102 1.5164", "S 0.0000 1.8204 10.8066"], "static_permittivity_in_r2SCAN_xx_yy_zz": [13.4, 13.4, 5.8], "supercells": {"small": {"atoms": 72, "nearest_image_Å": 10.9}, "main": {"atoms": 120, "nearest_image_Å": 12.6, "matrix": [[0, -4, 0], [1, 0, 1], [-5, -3, 0]], "k_point": [0.23, 0.27, 0.25]}, "large": {"atoms": 240, "nearest_image_Å": 17.6}}}, "notes_on_the_results": {"notes_with_values_in_HSE06_unless_they_name_another_method": ["Nb_W(0) has a state whose carrier is too diffuse for this cell (35% of it is on the far half of the atoms), which isn't counted. As the cell gives it, it would be stable by up to 0.05 eV, so a level near that band may be missing."]}, "run_times": ["search of many r²SCAN relaxations, four at a time, in the small cell, 11 runs (72 atoms): 679 to 2,033 s each on 16 vCPUs (AMD EPYC).", "r²SCAN relaxation, in the main cell, 26 runs: 48 to 240 s each on 8 vCPUs (AMD EPYC, Intel Xeon).", "HSE06 band edges, in the primitive cell (6 atoms): 13 s on 32 vCPUs (AMD EPYC).", "r²SCAN band edges, in the primitive cell, 2 runs (6 atoms): 6 to 11 s each on 32 vCPUs (AMD EPYC).", "HSE06 relaxation, in the main cell, 8 runs: 6 to 15 s each on one H100.", "r²SCAN relaxation, in the large cell, 4 runs: 4 to 8 s each on one H100."]}